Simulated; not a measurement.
{"step": "IrF6* → IrF5* + F*", "covered_by": "CO*, 8 in the cell, or 7.3 a nm²", "face": "Ir(211)", "about": "Part of a network of reactions for the thermal atomic layer deposition of Ir on itself. The slab was cut from the crystal at rev-vdW-DF2's lattice (a = 3.859 Å), and is 8.5 Å thick, with its lowest 50% of atoms held. It has (111) terraces three atoms wide, between (100) steps. In rev-vdW-DF2's tests of this slab with Cl, CO and an adatom, a finer k-mesh than the energies' moved an energy of adsorption by up to 0.008 eV (0.4%), a wider cell (where the site was the same) by 0.009 eV (0.5%), and more held layers by 0.02 eV (1.2%), where the percentages are of those energies' mean size.", "method": "Plane-wave PAW DFT in our DFT code. rev-vdW-DF2 made the structures and vibrations, from starts that learned potentials proposed, and r²SCAN+rVV10, optB88-vdW and RPBE are single points on those structures. optB88-vdW is close kin to rev-vdW-DF2, so their agreement shows little. RPBE has no dispersion, so it binds large fragments too weakly, to the slab and to each other. A star marks what is adsorbed. Energies are electronic, with no zero-point energy unless they say so. PET-MAD ran with D3 dispersion. The slab is Ir72, with its lowest 36 atoms held, in a cell of 1.09 nm² by 25 Å, with a dipole correction. Its k-mesh is 2×2 shifted for structures and 3×3 shifted for energies, which are extrapolated from a Gaussian smearing of 0.2 eV. Each energy had a search for lower electronic states. rev-vdW-DF2's also tested for a magnet, and the other methods have spin only where it found one. In a bond or a structure the slab's atoms are marked (s) and the layer's (l), and z is from the slab's highest atom under the layer alone. Atoms count as bonded within 1.22 times the sum of their covalent radii plus 0.1 Å, and hollows of different stacking aren't told apart. Wavenumbers are with the slab held still, so by the reduced mass the stretch of a bond to one of its atoms is too low, by up to about half where that atom is much the lighter. The layer is held still too, so the stretch of a heavy atom's bond to one of its light atoms can be several times too low. The layer's copies are spectators, and whatever the equation names is added to them. Every structure has that same count, which stay whole on the slab but are arranged anew, and its energy is taken against the layer alone, as its own search arranged it, which needn't be the lowest way. What is added can squeeze the spectators into the rest of a small cell, which can cost more than on a wide face at this coverage. Only a metal atom that is added, bare or in a complex, may bond to spectators, and not if one of its ligands is their like. Any other bond to one counts as another species, and so as another step. Whether such a layer would form, or last at a process's temperature, isn't tested here. Each reactant and product is at its lowest found, in a cell of its own with the whole layer. But IrF6* was sought by landing the free molecule, so a lower form may lie behind a barrier. A path may pass through such a form, and the values still count from the given one.", "the_layer_alone_in_rev-vdW-DF2": {"copies_by_their_bonds": {"C to 1 Ir": 8}}, "search": "The learned potential PET-MAD began 18 scans and 40 guesses with the bonds half made, tried tops in 80 further arrangements of the spectators, and refined the lowest. A further search put DFT's top on the clean face among the spectators. DFT tried only the lowest few paths, and a lower one may exist. Moves between sites, of the spectators too, are taken to be faster than the step.", "known_errors": ["Against 15 barriers of small molecules on Ru, Rh, Ir and NiAl, derived from measurements (three are those of functionals that match molecular beams, one of them RPBE), the mean absolute error was 0.41 eV (46% of the mean size) in rev-vdW-DF2, 0.50 (55%) in r²SCAN+rVV10, 0.35 (39%) in optB88-vdW and 0.16 (18%) in RPBE. On average rev-vdW-DF2 put the 7 from the gas 0.56 eV (77%) too low, the 5 splittings on the surface 0.29 eV (31%) too low and the 3 recombinations 0.28 eV (22%) too high. In rev-vdW-DF2, 29 differences between them of over 0.2 eV (0.87 on average) were 58% off, and 86% had the right sign. So rev-vdW-DF2 missed our pass mark (0.2 eV and 25%, with differences under 50% off and 85% right in sign). RPBE met it. Trends between faces are barely tested. No measured case had a halogen, a precursor or a large ligand, or was on Mo or a silicide.", "In all 26 whole reactions that were checked against tabulated enthalpies (of metal halides, carbonyls and RuO₄), all four methods put the way from the gaseous precursor to the film too far uphill, by a mean 1.6 to 1.9 eV a molecule (47% to 57% of the mean size). Their spread doesn't show this error, and how it's shared among the steps is unknown.", "That check is of clean faces. Among spectators only two values were checked, water's binding among O on Ru and CO's barrier to burning among O on Rh (with 0.44 of a layer, against the measured 0.5), and the mean absolute error was 0.18 eV (20% of the mean size) in rev-vdW-DF2, 0.33 (37%) in r²SCAN+rVV10, 0.18 (21%) in optB88-vdW and 0.27 (30%) in RPBE. These are too few for a pass.", "A lower arrangement may exist. A fragment that is no step's reactant has seldom had such a start.", "Of 161 random states and tops on covered faces, a search twice as long from another seed found one lower by over 0.1 eV for 29 (18%), by 1.12 eV at most, and only a higher one for 25. It found one for 1 of the 2 that had none.", "In 14 random cases with no spin in the narrower cells, VASP's r²SCAN+rVV10 gave the saddles' heights over their two ends within 0.008 eV of this program's on average (1.0% of their mean size), and 0.04 eV at worst."], "outcome": "The top is a saddle that was converged on DFT's forces, with a negative curvature along its mode. DFT relaxations from its two sides gave the structures before and after it. Those could stop at 0.05 eV/Å, so either may be a shelf and no true minimum.", "top_above_the_reactants_eV": {"covered": {"rev-vdW-DF2": 0.66, "r²SCAN+rVV10": 0.79, "optB88-vdW": 0.72, "RPBE": 0.91, "range": "0.25 eV, 32% of their mean size (0.13 eV without RPBE)"}, "clean": {"rev-vdW-DF2": 0.0, "r²SCAN+rVV10": -0.03, "optB88-vdW": -0.01, "RPBE": 0.03}}, "top_above_the_free_molecule_eV": {"covered": {"rev-vdW-DF2": -1.88, "r²SCAN+rVV10": -2.38, "optB88-vdW": -2.15, "RPBE": 0.16, "range": "2.54 eV, 155% of their mean size (0.50 eV without RPBE)", "signs": "differ, but only by RPBE's"}, "clean": {"rev-vdW-DF2": -2.92, "r²SCAN+rVV10": -3.5, "optB88-vdW": -3.08, "RPBE": -1.72}}, "rise_of_the_top_from_the_clean_face_eV": {"rev-vdW-DF2": 1.04, "r²SCAN+rVV10": 1.13, "optB88-vdW": 0.93, "RPBE": 1.88, "range": "0.95 eV, 76% of their mean size (0.20 eV without RPBE)", "signs": "agree"}, "rates": {"about": "By transition-state theory, at kT/h over the highest in free energy of the top and the two sides, with no tunnelling, diffusion or count of equivalent paths. Where two fragments meet, a constant is per site, and is to be multiplied by both coverages. The adsorbate's atoms vibrate harmonically on a rigid slab, with imaginary modes and those under 50 cm⁻¹ raised to that, which understates the entropy of what is loosely bound. They leave out the layer's own vibrations and the entropy of its arrangements. The products apart have no energy here, so no rise to them is counted.", "°C": [200, 300, 400], "forward": {"rev-vdW-DF2_zero_point_change_to_the_top_eV": -0.01, "rev-vdW-DF2_prefactor_over_the_top_at_300_°C_per_s": "2.1e+12", "log10_rate_constant_per_s": {"rev-vdW-DF2": [5.3, 6.6, 7.4], "r²SCAN+rVV10": [4.0, 5.4, 6.5], "optB88-vdW": [4.7, 6.0, 7.0], "RPBE": [2.7, 4.4, 5.6], "range": [2.6, 2.2, 1.8], "range_without_RPBE": [1.3, 1.2, 0.9]}}, "from_the_gas": {"about": "Of an ideal gas that is trapped at every collision, and then either leaves or takes this step, on 15 sites a nm². It assumes a free way to where the path begins, which may be a ready hole in the layer, so the real chance may be orders of magnitude lower.", "collisions_per_site_and_s_at_10_Pa": [4600.0, 4200.0, 3900.0], "log10_chance_per_collision_if_the_way_in_is_free": {"rev-vdW-DF2": [0.0, 0.0, 0.0], "r²SCAN+rVV10": [0.0, 0.0, 0.0], "optB88-vdW": [0.0, 0.0, 0.0], "RPBE": [-6.3, -5.9, -5.5], "range": [6.3, 5.9, 5.5], "range_without_RPBE": [0.0, 0.0, 0.0]}}}, "in_rev-vdW-DF2": {"apart": {"IrF6*": "F to 1 Ir (×3)", "F*": "F to 1 Ir"}, "along_the_path": {"before": {"eV_against_the_top_on_the_structures_mesh": -0.1, "parting_Ir1–F5_Å": 2.18, "bonded": "Ir to 2 Ir; F to 1 Ir (×3)"}, "top": {"eV_against_the_top_on_the_structures_mesh": 0.0, "parting_Ir1–F5_Å": 2.61, "bonded": "Ir to 2 Ir; F to 1 Ir (×3)"}, "after": {"eV_against_the_top_on_the_structures_mesh": -0.12, "parting_Ir1–F5_Å": 3.26, "bonded": "Ir to 2 Ir; F to 1 Ir (×3)"}}, "at_the_top": {"bonds_to_the_slab_Å": {"Ir1–Ir(s)": [2.72, 2.73], "F5–Ir(s)": [2.01], "F6–Ir(s)": [2.09], "F7–Ir(s)": [2.1]}, "own_bonds_Å": {"Ir1–F2": 1.9, "Ir1–F3": 1.89, "Ir1–F4": 1.87, "Ir1–F6": 2.07, "Ir1–F7": 2.07}, "bader_charge_e": -1.42, "bader_charges_e": {"Ir1": 1.76, "F2": -0.52, "F3": -0.51, "F4": -0.45, "F5": -0.57, "F6": -0.56, "F7": -0.57}, "work_function_eV": {"the_layer_alone": 6.34, "with_it": 7.13}, "wavenumbers_cm-1": "108i 51 57 102 105 143 159 168 195 219 220 234 239 336 342 438 442 453 612 614 623", "to_the_nearest_spectators_Å": ["F6–C(l) 2.70", "F5–C(l) 2.70", "F7–C(l) 2.72"], "structure_Å": "Ir1 0.00 0.00 2.33; F2 -1.77 0.04 3.01; F3 0.29 -1.72 3.06; F4 0.71 0.87 3.82; F5 -1.52 -1.77 1.16; F6 1.98 0.12 1.72; F7 -0.15 1.96 1.67; Ir(s) 1.17 -0.68 -0.04; Ir(s) -0.92 1.01 -0.04; Ir(s) -1.29 -1.55 -0.83; C(l) 3.27 -2.25 1.84; C(l) 0.17 -3.87 1.04; C(l) -2.73 2.82 1.82"}}, "notes": ["IrF6* is bound differently on the clean face (Ir to 1 Ir; F to 1 Ir (×3)), so the two faces' values are of unlike states.", "Where a top lies below the reactants or the products, the barrier is only the rise to the higher of those."], "doubts": ["The barrier to getting through the layer from the gas has no estimate here, and may be what limits this step.", "Some of these results are doubtful; see the notes after them."], "notes_on_the_results": {"doubts": ["In rev-vdW-DF2 1 of 5 starts of IrF6* on the clean face didn't stay as they were. The lowest of those became IrF5* + F*, 0.66 eV below the given state, which may be short-lived."]}, "run_times": ["a search for a fragment's layers with the learned potential PET-MAD (116 atoms): 2,679 s on 16 vCPUs (AMD EPYC).", "anneals by molecular dynamics, and relaxations with a learned potential, and not DFT (88 atoms): 122 s on one shared H100.", "relaxations with a learned potential, and not DFT (88 atoms): 2 s on one shared H100.", "rev-vdW-DF2 relaxation of a slab in our DFT code, 5 runs (88 atoms): 273 to 380 s each on 16 vCPUs (AMD EPYC, Intel Xeon).", "rev-vdW-DF2 single point on a slab in our DFT code, with a search for lower electronic states, 3 runs (88 to 95 atoms): 34 to 562 s each on 16 vCPUs (AMD EPYC, Intel Xeon).", "a search for a fragment's poses with the learned potential PET-MAD (79 atoms): 738 s on 16 vCPUs (AMD EPYC).", "a search for a step's saddles with the learned potential PET-MAD, 3 runs (79 to 95 atoms): 611 to 1,848 s each on 16 vCPUs (AMD EPYC, Intel Xeon).", "a search for a fragment's poses among spectators with the learned potential PET-MAD (95 atoms): 805 s on 16 vCPUs (Intel Xeon).", "rev-vdW-DF2 search for a saddle and its ends in our DFT code, with the learned potential PET-MAD choosing the steps, 3 runs (95 atoms): 495 to 1,811 s each on 16 vCPUs (AMD EPYC, Intel Xeon).", "r²SCAN+rVV10 single point on a slab in our DFT code, with a search for lower electronic states, 2 runs (88 to 95 atoms): 312 to 607 s each on 16 vCPUs (AMD EPYC, Intel Xeon).", "optB88-vdW single point on a slab in our DFT code, with a search for lower electronic states, 2 runs (88 to 95 atoms): 59 to 84 s each on 16 vCPUs (AMD EPYC).", "RPBE single point on a slab in our DFT code, with a search for lower electronic states, 2 runs (88 to 95 atoms): 64 to 123 s each on 16 vCPUs (AMD EPYC, Intel Xeon).", "rev-vdW-DF2 force constants of an adsorbate by finite differences in our DFT code, 2 runs (95 atoms): 566 to 727 s each on 16 vCPUs (Intel Xeon)."]}